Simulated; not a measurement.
{"formula": "Au3In2", "space_group": "P-3m1", "property": "optical response and colour of a metal", "method": {"name": "r²SCAN", "program": "dft", "known_error": "In our tests on 21 metals, its reflectance near 633 nm missed the measured one by 4 percentage points in the median, but by 19 to 28 in copper, TiN and AuAl₂, and in an earlier test by 38 in VN."}, "notes": ["The spectrum is that of independent particles, without local fields or spin–orbit coupling. The free electrons' damping isn't calculated, but taken as 0.1 eV. The transitions between bands are smeared by 0.1 eV, and their lifetimes, which would smooth peaks and dips, are left out.", "A reflectance is a flat surface's at normal incidence, and the colour is that of its mirror reflection in daylight. They and ε are means over polarisations. The film is free-standing and has that mean ε, and the sunlight is AM1.5G. The sphere is far smaller than the wavelength, and a value for a range is a mean over photon energy. The dip is the lowest clear local minimum from 390 to 750 nm, and its place is only rough.", "r²SCAN puts the filled d bands of Au too high, so any transitions from them begin too low, in a true metal by some tenths of an eV.", "The lowest plasmon is taken as the first energy at which ε₁ rises through zero with an ε₂ under 2, or under 5 if that zero is sharp. The strongest peak of energy loss can lie far higher. Over 8 eV ε₁ often grazes zero, so the plasmon can be many eV wide, and another zero could have counted. Its energy hasn't been tested against measurement."], "structure": {"cell": {"a": 4.616, "c": 5.748}, "sites": [["Au", "1a", 0, 0, 0], ["Au", "2d", "1/3", "2/3", 0.1944], ["In", "2d", "1/3", "2/3", 0.6786]], "relaxed_in": "r²SCAN", "starting_structure": "a calculated one from the Materials Project"}, "values": {"unscreened_plasma_energy_of_free_electrons_eV": 6.97, "least_unscreened_plasma_energy_over_polarisations_eV": 6.43, "polarisation_of_plasmon_and_onset": "across c", "lowest_plasmon_eV": 10.69, "interband_onset_eV": null, "reflectance_percent": {"450 nm": 74, "550 nm": 70, "633 nm": 73, "650 nm": 74}, "permittivity_at_633_nm": {"ε1": -18, "ε2": 18}, "dip_in_reflectance": {"wavelength_nm": 520, "reflectance_percent": 69}, "interband_ε2": {"0.5 eV": 62, "0.75 eV": 50, "1 eV": 31, "1.25 eV": 37, "1.5 eV": 32, "2 eV": 17, "3 eV": 7.4, "5 eV": 3.6}, "plasmonic_quality_−ε1/ε2_at_633_nm": 0.95, "colour_CIELAB": {"L*": 87, "a*": 3, "b*": -2, "C*": 3}, "sunlight_absorbed_by_an_opaque_piece_percent": 24, "daylight_through_a_10_nm_film_percent": 22, "width_of_hyperbolic_range_eV": 0.0, "absorption_of_a_small_sphere_in_water_um2_per_um3": {"400 to 700 nm": 13, "700 to 1350 nm": 3.0}, "mean_interband_ε2_from_800_to_2500_nm": 41}, "ground_state": {"method": "r²SCAN", "program": "dft", "energy_above_hull_meV_per_atom": 7, "magnetic_order": "none"}, "notes_on_the_results": {"notes": ["The free electrons' plasma energy is 6.97 eV (7.2 across c and 6.4 along c). The plasmon is given for light polarised across c, where the crystal conducts best. With the transitions between bands, the lowest plasmon lies at 10.69 eV, where that polarisation's ε₁ rises through zero and ε₂, with the free electrons' part, is 1.5.", "For light polarised across c, the ε₂ of the transitions between bands is already over 1 at 0.3 eV, the lowest energy that is looked at, so no onset is given. A clear window, in which it stays under 1 just above the plasmon, is looked for only where the plasmon lies under 5 eV.", "At 633 nm, depending on the polarisation, it reflects 71% across c and 78% along c, a contrast of 8 points by the unrounded values.", "The absorption of a small sphere of it in water has no strong, clear peak between 0.5 and 5 eV, but rises to 134 μm² per μm³ by 5 eV. The sphere's plasmon needs ε₁ near −3.5 and a small ε₂."]}, "run_times": {"this_property": ["r²SCAN single point with independent-particle optics (5 atoms, 800 k-points, 31 empty bands): 19 min on 4 vCPUs (AMD EPYC)."]}}